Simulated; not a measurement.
{"formula": "NaBi2US6", "space_group": "R3", "property": "refractive index and optical absorption", "method": {"name": "r²SCAN+rVV10 by independent particles, moved to HSE06's gap, without excitons, local fields, phonons or spin–orbit coupling", "program": "dft", "known_error": "We have no test on magnets, and in our tests on 54 other crystals with direct gaps over 1.2 eV, it missed the refractive index measured below the gap by 3% on average."}, "notes": ["In a magnet one shift for all transitions is crude, and those within an ion's own shell, which colour many such crystals, are missing. With Bi and uranium, spin–orbit coupling could lower the edge by anything from almost nothing to about 1.2 eV, and no value from this spectrum is corrected for that. If p, d or f levels of Bi and uranium form a band edge, spin–orbit coupling mixes them, which can brighten a weak or forbidden transition, though not one that parity forbids. r²SCAN+rVV10 misplaces the f levels of uranium, so the transitions from or to them are unreliable.", "Spin–orbit coupling, which is left out, splits a partly filled f shell, and may change the gap and this spectrum markedly.", "The onsets share the error of HSE06's gap. We have no test on such magnets, and in our tests on four magnetic dioxides of actinides HSE06 missed the measured gap by 0.3 eV on average.", "Coordinates of k are in the reciprocal axes of the conventional cell.", "The remaining notes are on the crystal's structure and ground state.", "A partly filled 5f shell has several states in r²SCAN, and a calculation can end in one that is up to 0.1 eV per atom above the lowest, with another gap and another ranking of the magnetic orders.", "The ground state's moments on uranium are the spins alone, without the orbital moments that spin–orbit coupling brings. The real moments on uranium, and their order, may be quite different, or they may vanish.", "r²SCAN puts the filled 5f levels of uranium too high and the empty ones too low, so the real gap may be much wider than r²SCAN's.", "The ground state's two gaps alone don't show whether spin–orbit coupling has inverted the bands.", "With spin–orbit coupling a gap in r²SCAN+rVV10 is usually too narrow, unless the bands are inverted, so it needn't be nearer the real one than the gap without.", "r²SCAN+rVV10 can choose the wrong magnetic order, or give one to a crystal that really has none."], "caution": "The crystal's structure or ground state is in some doubt; see the notes after the results.", "values": {"refractive_index_at_long_wavelengths": 2.8, "electronic_permittivity": 7.82, "refractive_index_at_589_nm": 3.11, "refractive_index_at_589_nm_by_polarisation": {"across c": 3.13, "along c": 3.07}, "birefringence_at_long_wavelengths": 0.046, "birefringence_at_589_nm": 0.059, "abbe_number": null, "onset_of_direct_absorption_at_1_per_μm_eV": 2.65, "onset_above_band_gap_eV": 0.57, "onset_of_direct_absorption_at_10_per_μm_eV": 2.86, "direct_absorption_at_589_nm_per_μm": 0, "efficiency_of_an_ideal_solar_cell_0.5_μm_thick_by_direct_absorption_percent": 10.2}, "structure": {"cell": {"a": 6.979, "c": 18.47}, "sites": [["Na", "3a", 0, 0, 0], ["Bi", "3a", 0, 0, 0.1995], ["Bi", "3a", 0, 0, 0.707], ["U", "3a", 0, 0, 0.5108], ["S", "9b", 0.0036, 0.6349, 0.7704], ["S", "9b", 0.0409, 0.3754, 0.2678]], "relaxed_in": "r²SCAN+rVV10", "starting_structure": "a calculated one from the Alexandria database"}, "ground_state": {"method": "r²SCAN+rVV10", "program": "dft", "energy_above_hull_meV_per_atom": 52, "magnetic_order": "ferromagnetic", "kind_of_order_is_decided_in_this_method": false}, "notes_on_the_results": {"notes": ["Every transition is moved up by 0.88 eV, which makes the least direct gap 2.31 eV, as in HSE06. The band gap in HSE06 is 2.08 eV, and without a phonon or the flip of a spin nothing is absorbed between the two.", "The transition across r²SCAN+rVV10's least direct gap, at the zone-boundary point k = (0.5, 0, 0.5), is forbidden or nearly so: its Kane energy 2|p|²/m is under 0.01 eV. The first transition at that point whose mean Kane energy is 1 eV or more lies 1.82 eV higher.", "Direct absorption that is under 1 per μm, but can still matter in a thick piece, begins at the least direct gap of 2.31 eV.", "The polarisations' onsets lie close together: their spread, from where one reaches 1 per μm to where all do, is 0.03 eV.", "Up to 9 eV, the mean ε₂, smoothed by 0.1 eV, has a peak of 13 at 5.0 eV.", "The mean index rises by 0.3290 from 656 to 486 nm, for an Abbe number of 6.4, which doesn't count, since the crystal absorbs at or near those wavelengths.", "Sunlight (AM1.5G) offers 13.0 mA/cm² above the band gap of 2.08 eV, of which a film 500 nm thick on a mirror, with no reflection at its front, absorbs 6.3 by direct transitions. With only the radiative loss of a perfect absorber with that gap, a film's efficiency would be 10.2%.", "The remaining notes are on the crystal's structure and ground state.", "The magnetic order is undecided, since the lowest states are too close to rank with confidence.", "The gap depends on the order: in r²SCAN+rVV10 and on the same k-points, another state, with opposed spins and no net moment, has a gap that is 0.06 eV wider."]}, "run_times": {"this_property": ["HSE06 single point with band energies, 2 runs (10 atoms, 3×3×3 k-mesh, bands at 3 k-points, spin-polarised): 98 s to 4.0 min each on 16 vCPUs (Intel Xeon).", "PBEsol+U single point, 2 runs (10 atoms, 16 k-points, spin-polarised): 13 to 21 s each on 4 vCPUs (Intel Xeon).", "PBEsol+U search for the lowest filling of the orbitals (10 atoms, 16 k-points, spin-polarised, light settings): 2.9 min on 4 vCPUs (Intel Xeon).", "r²SCAN+rVV10 single point with independent-particle optics, 2 runs (10 atoms, 200 k-points, spin-polarised): 73 s (1 k-point for the optics, 28 empty bands) and 8.4 min (60 empty bands, k·p interpolation between the k-points) on 16 vCPUs (Intel Xeon).", "Together these used 4.3 vCPU-hours."]}}